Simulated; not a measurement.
{"material": "amorphous Nb₆₃Ti₃₇ oxide", "nominal_atomic_percent": {"Nb": 19.0, "O": 69.83, "Ti": 11.16}, "how_its_cells_were_made": "The learned potential PET-MAD-S 1.6 cooled 6 melts of about 98 atoms (starting temperature 3300 to 3600 K) at 73 to 80 K/ps, with its pressure corrected to DFT's, to 45% of their starting temperature, and then to 300 K in a few ps. VASP, in r²SCAN+rVV10 without spin, then relaxed each glass's atoms and volume at 0 K. Springs kept the hot anions from pairing. So fast a quench leaves more disorder than a real glass has, and the composition may really crystallise or unmix.", "cells": 6, "density": {"method": "The volume that VASP's r²SCAN+rVV10 gave after the learned potential's quench.", "known_error": "It was 4% from the measured density (root mean square) in 45 oxide glasses and dense films.", "g_per_cm3": 4.29}, "thermal_conductivity": {"method": "Calculated by the harmonic theory of Allen and Feldman, in r²SCAN+rVV10 without spin, by our plane-wave PAW DFT code. That relaxed each cell's atoms again at its volume, to 0.003 eV/Å, and found its force constants by perturbation theory, at 500 eV and Γ. They were interpolated to 4×4×4 wavevectors, with the long-ranged forces of the Born charges. A mode's diffusivity sums its couplings to the others by the heat flux, and we gave that sum's delta function a Gaussian's standard deviation of 1.1 to 1.2 meV, which is four spacings of the lower half of the modes. The modes have Bose–Einstein statistics, and the structure is frozen at every temperature. Anharmonicity, the long free paths of sound waves, any electrons' heat and a film's interfaces are left out.", "known_error": "It usually reads low, and it failed its check on films. For about 55 bulk oxide glasses at room temperature, it gave a median 0.8 of the measured value, and 0.65 to 1.1 for eight in ten. About a quarter of those were measured as diffusivities, which we multiplied by our own heat capacities. For 19 oxide and nitride films the median was 0.8 too, but that range was 0.5 to 1.6, and it predicted the changes between one laboratory's films no better than assuming none. In–Zn and In–Ga–Zn oxides read 0.45 to 0.75, and no oxide of Hf or Zr could be checked. Other temperatures are nearly unchecked, and the cold values can be much lower still, as Si₃N₄'s was at 100 K.", "numerical_tests": "In tests on three to fourteen oxide cells each, other k-points, a higher cutoff or HSE06 moved the value at 300 K by under 2%. Twice the atoms moved Al₂O₃'s by 2%, and SiO₂'s by −1 ± 8%. VASP's force constants, with our own sum, agreed within 3% in two cells.", "cautions": ["Some of these results are doubtful; see the notes after them."], "at_300_k_w_per_m_k": 0.913, "its_standard_error_over_the_cells": 0.03, "by_cell_at_300_k_w_per_m_k": {"1": 0.949, "2": 0.803, "3": 0.919, "4": 0.851, "5": 1.0, "6": 0.951}, "thermal_diffusivity_at_300_k_mm2_per_s": 0.396, "by_temperature_w_per_m_k": {"100 K": 0.449, "150 K": 0.627, "200 K": 0.754, "250 K": 0.846, "300 K": 0.913, "400 K": 1.0, "500 K": 1.05, "600 K": 1.08}, "notes_on_the_results": {"cautions": ["In cells 4, 5 and 6, some interpolated modes away from Γ are imaginary, and are left out."]}}, "minimum_thermal_conductivity": {"method": "Cahill and Pohl's formula, for comparison, with the speeds of sound from Voigt's averages of VASP's r²SCAN+rVV10 elastic constants. For those a learned potential proposed how the ions follow a strain.", "known_error": "For about 75 oxides and nitrides, the value at 300 K was a median 1.0 times the measured one, and 0.7 to 1.6 for eight in ten. Such cells' Young's moduli average about a fifth under the measured ones, so the speeds are probably a tenth low.", "longitudinal_and_transverse_speeds_km_per_s": [4.93, 2.77], "at_300_k_w_per_m_k": 0.93, "at_high_temperature_w_per_m_k": 1.0}, "thermodynamics": {"method": "Our harmonic sums over the same r²SCAN+rVV10 modes of our DFT code, at constant volume.", "known_error": "They weren't checked against measurements. They leave out anharmonicity, expansion, the glass transition and the configurational entropy.", "heat_capacity_j_per_g_k": {"100 K": 0.211, "150 K": 0.327, "200 K": 0.417, "250 K": 0.485, "300 K": 0.536, "400 K": 0.603, "500 K": 0.641, "600 K": 0.665}, "vibrational_entropy_at_300_k_j_per_k_and_mole_of_atoms": 18.7, "zero_point_energy_mev_per_atom": 72.8}, "vibrations": {"method": "Our sums over the same harmonic r²SCAN+rVV10 modes and Allen–Feldman diffusivities of our DFT code, with the cells pooled. A participation ratio is 1 where all atoms share a mode's energy equally.", "known_error": "They weren't checked against measurements. In four cells of various glasses, VASP's wavenumbers agreed within about 5 cm⁻¹ (root mean square). So small a cell describes the lowest band poorly, and overstates a localised mode's participation ratio.", "columns": ["per cent of the modes", "their mean diffusivity in mm²/s", "per cent of the conductivity at 300 K", "their mean participation ratio at Γ", "per cent of the infrared intensity at Γ, by the Born charges of every cell"], "by_wavenumber_per_cm": {"0 to 100": [7.7, 0.696, 18.3, 0.33, 0.9], "100 to 200": [16.4, 0.479, 25.9, 0.44, 5.5], "200 to 300": [18.1, 0.393, 21.7, 0.46, 12.7], "300 to 400": [14.7, 0.319, 12.9, 0.42, 15.1], "400 to 500": [13.3, 0.272, 8.6, 0.36, 18.9], "500 to 600": [9.8, 0.267, 5.2, 0.29, 20.8], "600 to 700": [8.4, 0.26, 3.6, 0.26, 17.1], "700 to 800": [3.5, 0.311, 1.4, 0.24, 4.1], "800 to 900": [4.8, 0.371, 1.8, 0.24, 3.4], "900 to 1000": [3.2, 0.212, 0.6, 0.14, 1.7], "1000 to 1100": [0.1, 0.002, 0.0, 0.02, 0.0]}}, "dielectric_response": {"method": "Perturbation theory in r²SCAN+rVV10 by our DFT code, on a shifted 2×2×2 mesh, with the ions' part from the harmonic modes at Γ. One soft mode can dominate that part in a cell, so these are medians over every cell.", "known_error": "These weren't themselves checked against measurements. In 356 oxide cells both constants were a median 2% above those of a method in VASP, whose static constant erred by about 25% against measured oxides. That one was 1.6 to 1.8 times too high for five of nine films with much La or Zr, and only 0.4 to 0.6 of the four highest measured constants, those of Nb₂O₅, SrTa₂O₆, LaLuO₃ and a bismuth borate.", "electronic_dielectric_constant": 5.02, "static_dielectric_constant": 28.7, "mean_born_charges_e": {"Nb": 6.37, "O": -2.61, "Ti": 5.45}}, "run_times": ["r²SCAN+rVV10 relaxation, perturbation theory with a field and Allen–Feldman sums in our DFT code, 6 runs (96 to 103 atoms): 451 to 726 s each on 16 vCPUs (AMD EPYC, Intel Xeon)."]}